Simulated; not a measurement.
{"fragment": "NH2NH", "formula": "H3N2", "covered_by": "Me-amd*, 4 in the cell, or 2.4 a nm²", "abbreviations": {"Me-amd": "N,N'-dimethylacetamidinate, C4H9N2"}, "face": "Ru(10-15)", "about": "Part of a network of reactions for the thermal atomic layer deposition of Ru on itself. The slab was cut from the crystal at rev-vdW-DF2's lattice (a = 2.711, c = 4.276 Å), and is 7.2 Å thick, with its lowest 50% of atoms held. It has narrow (0001) terraces, between steps of both close-packed sorts. In rev-vdW-DF2's tests of this slab with Cl, CO and an adatom, a finer k-mesh than the energies' moved an energy of adsorption by up to 0.01 eV (0.6%), a wider cell (where the site was the same) by 0.01 eV (0.6%), and more held layers by 0.13 eV (7.0%), where the percentages are of those energies' mean size.", "method": "Plane-wave PAW DFT in our DFT code. rev-vdW-DF2 made the structures and vibrations, from starts that learned potentials proposed, and r²SCAN+rVV10, optB88-vdW and RPBE are single points on those structures. optB88-vdW is close kin to rev-vdW-DF2, so their agreement shows little. RPBE has no dispersion, so it binds large fragments too weakly, to the slab and to each other. A star marks what is adsorbed. Energies are electronic, with no zero-point energy unless they say so. PET-MAD ran with D3 dispersion. The slab is Ru100, with its lowest 50 atoms held, in a cell of 1.69 nm² by 25 Å, with a dipole correction. Its k-mesh is 2×2 shifted for structures and 2×2 shifted for energies, which are extrapolated from a Gaussian smearing of 0.2 eV. Each energy had a search for lower electronic states. rev-vdW-DF2's also tested for a magnet, and the other methods have spin only where it found one. In a bond or a structure the slab's atoms are marked (s) and the layer's (l), and z is from the slab's highest atom under the layer alone. Atoms count as bonded within 1.22 times the sum of their covalent radii plus 0.1 Å, and hollows of different stacking aren't told apart. Wavenumbers are with the slab held still, so by the reduced mass the stretch of a bond to one of its atoms is too low, by up to about half where that atom is much the lighter. The layer is held still too, so the stretch of a heavy atom's bond to one of its light atoms can be several times too low. The layer's copies are spectators, and whatever the equation names is added to them. Every structure has that same count, which stay whole on the slab but are arranged anew, and its energy is taken against the layer alone, as its own search arranged it, which needn't be the lowest way. What is added can squeeze the spectators into the rest of a small cell, which can cost more than on a wide face at this coverage. Only a metal atom that is added, bare or in a complex, may bond to spectators, and not if one of its ligands is their like. Any other bond to one counts as another species, and so as another step. Whether such a layer would form, or last at a process's temperature, isn't tested here.", "the_layer_alone_in_rev-vdW-DF2": {"copies_by_their_bonds": {"N to 1 Ru (×2)": 4}}, "known_errors": ["Against 9 binding energies of H, O and small molecules on Ru, Rh and Ir, derived from measurements, the mean absolute error was 0.33 eV (29% of the mean size) in rev-vdW-DF2, 0.49 (43%) in r²SCAN+rVV10, 0.33 (29%) in optB88-vdW and 0.29 (25%) in RPBE. In rev-vdW-DF2, all of them were too strong. RPBE's error is mostly that of NH₃ and two alkanes, which it binds too weakly or not at all. In rev-vdW-DF2, 7 differences between them of over 0.2 eV (0.61 on average) were 25% off, and 100% had the right sign. So rev-vdW-DF2 missed our pass mark (0.2 eV and 25%, with differences under 50% off and 85% right in sign). Trends between faces are barely tested. No measured case had a halogen, a precursor or a large ligand, or was on Mo or a compound.", "That check is of clean faces. Among spectators only two values were checked, water's binding among O on Ru and CO's barrier to burning among O on Rh (with 0.44 of a layer, against the measured 0.5), and the mean absolute error was 0.18 eV (20% of the mean size) in rev-vdW-DF2, 0.33 (37%) in r²SCAN+rVV10, 0.18 (21%) in optB88-vdW and 0.27 (30%) in RPBE. These are too few for a pass.", "A lower arrangement may exist. A fragment that is no step's reactant has seldom had such a start.", "Of 161 random states and tops on covered faces, a search twice as long from another seed found one lower by over 0.1 eV for 29 (18%), by 1.12 eV at most, and only a higher one for 25. It found one for 1 of the 2 that had none.", "In 14 random cases with no spin in the narrower cells, VASP's r²SCAN+rVV10 gave the saddles' heights over their two ends within 0.008 eV of this program's on average (1.0% of their mean size), and 0.04 eV at worst."], "search": "The learned potential PET-MAD relaxed 66 starts, and then 48 changes to the lowest. Another learned potential relaxed the lowest again. DFT relaxed 4 of the proposed structures.", "reaction": "2 NH3(g) → NH2NH* + 1.5 H2(g)", "its_energy_eV": {"covered": {"rev-vdW-DF2": 0.71, "r²SCAN+rVV10": 0.64, "optB88-vdW": 0.86, "RPBE": 2.43, "range": "1.79 eV, 154% of their mean size (0.22 eV without RPBE)", "signs": "agree"}, "clean": {"rev-vdW-DF2": -0.06, "r²SCAN+rVV10": -0.06, "optB88-vdW": -0.03, "RPBE": 0.94}}, "rise_from_the_clean_face_eV": {"rev-vdW-DF2": 0.77, "r²SCAN+rVV10": 0.7, "optB88-vdW": 0.88, "RPBE": 1.49, "range": "0.79 eV, 82% of their mean size (0.18 eV without RPBE)", "signs": "agree"}, "in_rev-vdW-DF2": {"bonded": "N to 2 Ru; N to 1 Ru", "bonded_on_the_clean_face": "N to 2 Ru; N to 1 Ru", "bonds_to_the_slab_Å": {"N1–Ru(s)": [2.11, 2.16], "N3–Ru(s)": [2.18]}, "own_bonds_Å": {"N1–H2": 1.03, "N1–N3": 1.45, "N3–H4": 1.03, "N3–H5": 1.03}, "bader_charge_e": -0.35, "bader_charges_e": {"N1": -0.71, "H2": 0.31, "N3": -0.69, "H4": 0.36, "H5": 0.37}, "work_function_eV": {"the_layer_alone": 2.95, "with_it": 2.76}, "wavenumbers_cm-1": "189 226 315 379 461 597 678 891 992 1183 1279 1531 3221 3227 3335", "to_the_nearest_spectators_Å": ["H2–H(l) 2.20", "H5–H(l) 2.33", "H2–H(l) 2.83"], "structure_Å": "N1 0.00 0.00 1.35; H2 -0.27 -0.09 2.34; N3 1.28 0.66 1.22; H4 1.27 1.63 1.58; H5 2.04 0.10 1.63; Ru(s) -1.22 0.74 -0.21; Ru(s) 0.01 -1.58 -0.13; Ru(s) 1.29 0.59 -0.96; H(l) -0.19 -2.21 2.91; H(l) 4.13 1.05 2.03; H(l) -2.54 1.45 3.06"}, "notes": ["Some of the clean face's values are from a cell of another width."], "run_times": ["a search for a fragment's layers with the learned potential PET-MAD (220 atoms): 7,335 s on 16 vCPUs (AMD EPYC).", "anneals by molecular dynamics, and relaxations with a learned potential, and not DFT (160 atoms): 135 s on one shared H100.", "relaxations with a learned potential, and not DFT, 2 runs (160 to 165 atoms): 3 s each on one shared H100.", "rev-vdW-DF2 relaxation of a slab in our DFT code, 8 runs (160 to 165 atoms): 585 to 1,393 s each on 16 vCPUs (AMD EPYC, Intel Xeon).", "rev-vdW-DF2 single point on a slab in our DFT code, with a search for lower electronic states, 3 runs (160 to 165 atoms): 194 to 714 s each on 16 vCPUs (AMD EPYC, Intel Xeon).", "a search for a fragment's poses with the learned potential PET-MAD (105 atoms): 192 s on 16 vCPUs (Intel Xeon).", "a search for a fragment's poses among spectators with the learned potential PET-MAD (165 atoms): 1,447 s on 16 vCPUs (Intel Xeon).", "r²SCAN+rVV10 single point on a slab in our DFT code, with a search for lower electronic states, 2 runs (160 to 165 atoms): 316 to 344 s each on 16 vCPUs (AMD EPYC).", "optB88-vdW single point on a slab in our DFT code, with a search for lower electronic states, 2 runs (160 to 165 atoms): 80 to 118 s each on 16 vCPUs (AMD EPYC, Intel Xeon).", "RPBE single point on a slab in our DFT code, with a search for lower electronic states, 2 runs (160 to 165 atoms): 51 to 183 s each on 16 vCPUs (AMD EPYC, Intel Xeon).", "rev-vdW-DF2 force constants of an adsorbate by finite differences in our DFT code (165 atoms): 2,079 s on 16 vCPUs (Intel Xeon)."]}